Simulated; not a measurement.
{"formula": "Ta3V8Mo", "space_group": "P3m1", "property": "relaxed structure and formation energy", "method": {"name": "r²SCAN", "program": "dft", "known_error": "On alloys and other crystals with few anions or none in our tests, it missed measured formation enthalpies by 0.05 eV per atom and volumes by 1.5% on average. Its competing phases and elements may have used any of our builds. Put on one zero, their energies agreed within 0.13 meV per atom in nine of ten, but about one magnetic run in fifty ended in another state."}, "notes": ["A learned potential took the relaxation's first steps, and DFT finished it. No distortion of lower symmetry was looked for, except any that an order of spins or orbitals brings, so the crystal may be unstable against one.", "The values with spin–orbit coupling rest on a further run, with no atom moved. All the others leave it out.", "The hull is built from a list of measured and predicted phases of these elements, in the same method. Most of those were relaxed by a learned potential and then loosely by DFT, which in a few left the potential's cell as it was.", "In our tests the cohesive energies of 22 transition metals missed by 0.4 eV per atom on average, and a compound carries its elements' errors in proportion.", "The states at the Fermi level are averaged over about 0.1 eV.", "A label such as Ta1 counts that element's sites, in the structure's order.", "The formation energy is relative to bcc Ta, bcc V and bcc Mo.", "Our list of phases has no other structure of this formula, so none was compared."], "values": {"formation_energy_eV_per_atom": -0.115, "energy_above_hull_meV_per_atom": 15, "cohesive_energy_eV_per_atom": 5.69, "band_gap_eV": 0.0, "states_at_fermi_level_per_eV_per_atom": 0.55, "unenhanced_sommerfeld_coefficient_mJ_per_K2_per_mol_of_atoms": 1.3, "density_g_per_cm3": 9.83, "volume_Å3_per_atom": 14.72, "magnetic_order": "none", "formation_energy_with_spin_orbit_eV_per_atom": -0.117, "band_gap_with_spin_orbit_eV": 0.0, "states_at_fermi_level_with_spin_orbit_per_eV_per_atom": 0.57, "dimensions_of_bonding": 3, "is_polar": true, "nearest_neighbours_Å": {"V–V": 2.48, "V–Mo": 2.86, "Ta–V": 2.87}, "neighbours": {"Ta1": "12 V (3 at 2.87, 6 at 2.93 and 3 at 2.95 Å), 1 Ta at 3.04 Å and 3 Mo at 3.07 Å", "Ta2": "12 V (3 at 2.90 and 9 at 2.95 Å) and 4 Ta (1 at 3.04 and 3 at 3.08 Å)", "Ta3": "12 V (3 at 2.91, 6 at 2.94 and 3 at 2.95 Å), 1 Mo at 3.02 Å and 3 Ta at 3.08 Å", "V1": "6 V (3 at 2.50 and 3 at 2.51 Å) and 6 Ta at 2.95 Å [icosahedron]", "V2": "6 V at 2.48 Å, 3 Mo at 2.95 Å and 3 Ta at 2.95 Å [icosahedron]", "V3": "6 V (3 at 2.48, 1 at 2.51 and 2 at 2.56 Å), 1 Mo at 2.86 Å and 5 Ta (1 at 2.91, 2 at 2.93 and 2 at 2.95 Å) [icosahedron]", "V4": "6 V (3 at 2.48, 1 at 2.50 and 2 at 2.56 Å), 4 Ta (1 at 2.87, 1 at 2.90 and 2 at 2.94 Å) and 2 Mo at 2.94 Å [icosahedron]", "Mo": "12 V (3 at 2.86, 6 at 2.94 and 3 at 2.95 Å) and 4 Ta (1 at 3.02 and 3 at 3.07 Å)"}, "lowest_mixture_of_other_formulas": [{"formula": "Ta2V3Mo", "space_group": "R-3m", "share_of_atoms": 0.4, "formation_energy_eV_per_atom": -0.18, "structure_is_from": "Alexandria"}, {"formula": "TaV2", "space_group": "P6_3/mmc", "share_of_atoms": 0.35, "formation_energy_eV_per_atom": -0.136, "structure_is_by_analogy": true}, {"formula": "V14Mo", "space_group": "P-1", "share_of_atoms": 0.25, "formation_energy_eV_per_atom": -0.04, "structure_is_from": "our own calculations"}], "energy_above_that_mixture_meV_per_atom": 15}, "structure": {"cell": {"a": 5.037, "c": 8.04}, "sites": [["Ta", "1a", 0, 0, 0], ["Ta", "1a", 0, 0, 0.3776], ["Ta", "1b", "1/3", "2/3", 0.5025], ["V", "1c", "2/3", "1/3", 0.4394], ["V", "1c", "2/3", "1/3", 0.9385], ["V", "3d", 0.4973, 0.5027, 0.1867], ["V", "3d", 0.8358, 0.1642, 0.6909], ["Mo", "1b", "1/3", "2/3", 0.8785]], "relaxed_in": "r²SCAN", "before_relaxation": {"source": "a calculated one from the Alexandria database", "space_group": "P3m1", "cell": {"a": 5.061, "c": 8.082}, "sites": [["Ta", "1a", 0, 0, 0], ["Ta", "1a", 0, 0, 0.3776], ["Ta", "1b", "1/3", "2/3", 0.5026], ["V", "1c", "2/3", "1/3", 0.4394], ["V", "1c", "2/3", "1/3", 0.9384], ["V", "3d", 0.497, 0.503, 0.1868], ["V", "3d", 0.836, 0.164, 0.6908], ["Mo", "1b", "1/3", "2/3", 0.8784]]}}, "notes_on_the_results": {"notes": ["The TaV₂ in the mixture lies 15 meV per atom below a measured form, which is in space group Fd-3m (COD 1527465).", "The relaxed crystal is itself among the listed phases, one from Alexandria.", "No lower state came from starting with parallel or opposed spins."]}, "run_times": {"relaxation_and_ground_state": ["The learned potential PET-OMat, first guess at the structure, which DFT may not use (12 atoms): 10 s on 4 vCPUs (AMD EPYC).", "r²SCAN single point, 13 runs (12 atoms): from 10 s (240 k-points, light settings) to 38 s (600 k-points) on 4 vCPUs (AMD EPYC), summing to 5.8 min.", "r²SCAN single point, 6 runs (spin-polarised, light settings): from 23 s (12 atoms, 240 k-points) to 54 s (24 atoms, 144 k-points) on 16 vCPUs (AMD EPYC), summing to 3.4 min.", "r²SCAN relaxation (12 atoms, 288 k-points, 6 steps): 16 s on 16 vCPUs (AMD EPYC).", "r²SCAN single point with band energies (12 atoms, 288 k-points, bands at 173 k-points): 16 s on 16 vCPUs (AMD EPYC).", "r²SCAN single point with density of states (12 atoms, 144 k-points, 1,152-point k-mesh for the density of states): 14 s on 16 vCPUs (AMD EPYC).", "r²SCAN+SOC single point with density of states (12 atoms, 144 k-points, 1,152-point k-mesh for the density of states): 53 s on 16 vCPUs (AMD EPYC).", "Together these used 1.7 vCPU-hours."]}}